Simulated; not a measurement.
{"formula": "AuBr2Cl", "space_group": "P2_1/c", "property": "relaxed structure and formation energy", "method": {"name": "r²SCAN+rVV10", "program": "dft", "known_error": "On crystals of molecules or chains in our tests, it missed measured formation enthalpies by 0.07 eV per atom and volumes by 3% on average. Its competing phases and elements may have used any of our builds. Put on one zero, their energies agreed within 0.13 meV per atom in nine of ten, but about one magnetic run in fifty ended in another state."}, "notes": ["The values with spin–orbit coupling rest on a further run, with no atom moved. All the others leave it out.", "The hull is built from a list of measured and predicted phases of these elements, in the same method. Most of those were relaxed by a learned potential and then loosely by DFT, which in a few left the potential's cell as it was.", "In our tests the cohesive energies of 22 transition metals missed by 0.4 eV per atom on average, and a compound carries its elements' errors in proportion.", "The cohesive energy is relative to free atoms, and not to free molecules.", "A label such as Br1 counts that element's sites, in the structure's order.", "The formation energy is relative to fcc Au, solid Br₂ and Cl₂ molecules.", "Our list of phases has no other structure of this formula, so none was compared."], "caution": "Some of these results are doubtful; see the notes after them.", "values": {"formation_energy_eV_per_atom": -0.258, "energy_above_hull_meV_per_atom": 8, "cohesive_energy_eV_per_atom": 2.28, "band_gap_eV": 1.19, "gap_is_direct": false, "least_direct_gap_eV": 1.25, "density_g_per_cm3": 5.59, "volume_Å3_per_atom": 29.13, "magnetic_order": "none", "formation_energy_with_spin_orbit_eV_per_atom": -0.264, "band_gap_with_spin_orbit_eV": 1.13, "least_direct_gap_with_spin_orbit_eV": 1.22, "dimensions_of_bonding": 0, "is_polar": false, "nearest_neighbours_Å": {"Au–Cl": 2.29, "Au–Br": 2.41}, "neighbours": {"Au": "1 Cl at 2.29 Å and 4 Br (3 at 2.41 to 2.50 and 1 at 3.45 Å) [AuClBr₃ square; 1 more Cl at 3.30 Å]", "Br1": "2 Au at 2.47 and 2.50 Å (93° apart)", "Br2": "2 Au at 2.41 and 3.45 Å (85° apart)", "Cl": "1 Au at 2.29 Å"}, "shortest_distances_of_other_pairs_Å": {"Au–Au": 3.6}, "lowest_mixture_of_other_formulas": [{"formula": "AuBr3", "space_group": "P2_1/c", "share_of_atoms": 0.667, "formation_energy_eV_per_atom": -0.172, "structure_is_from": "the Materials Project"}, {"formula": "AuCl3", "space_group": "P2_1/c", "share_of_atoms": 0.333, "formation_energy_eV_per_atom": -0.454, "structure_is_from": "the Materials Project"}], "energy_above_that_mixture_meV_per_atom": 8}, "structure": {"cell": {"a": 6.303, "b": 6.347, "c": 12.411, "beta": 110.11}, "sites": [["Au", "4e", 0.1678, 0.0246, 0.4091], ["Br", "4e", 0.1177, 0.2284, 0.5687], ["Br", "4e", 0.4346, 0.2152, 0.8936], ["Cl", "4e", 0.2229, 0.6708, 0.7664]], "relaxed_in": "r²SCAN+rVV10", "before_relaxation": {"source": "a calculated one from the Open Quantum Materials Database", "space_group": "P2_1/c", "cell": {"a": 6.994, "b": 6.762, "c": 13.03, "beta": 106.38}, "sites": [["Au", "4e", 0.1716, 0.0598, 0.4207], ["Br", "4e", 0.0847, 0.2042, 0.5783], ["Br", "4e", 0.4101, 0.1719, 0.9282], ["Cl", "4e", 0.2483, 0.5806, 0.7767]]}}, "notes_on_the_results": {"notes": ["DFT reaches this structure both by itself and after a learned potential has taken the relaxation's first steps. No distortion of lower symmetry was looked for, except any that an order of spins or orbitals brings, so the crystal may be unstable against one.", "The crystal's relaxation moved far from the starting structure.", "Through its 4 Br and 1 Cl, Au shares edges with 2 Au.", "The strongest bonds, judged by their lengths, form separate Au₂Br₄Cl₂ groups, and the shortest contact between those is Au–Cl at 3.30 Å.", "No moments survive from a start with parallel spins.", "The band gap is indirect, from the zone-boundary point k = (0.5, 0, 0) to the zone-boundary point k = (0, 0, 0.5). The least direct gap lies at a point near k = (0.23, 0.26, 0.01). Here k is in the reciprocal axes of the conventional cell.", "In our tests on crystals of molecules, so narrow a gap in r²SCAN+rVV10 was typically 25 to 40% narrower than HSE06's."]}, "run_times": {"relaxation_and_ground_state": ["The learned potential PET-MAD, first guess at the structure, which DFT may not use (16 atoms): 12 s on 4 vCPUs (AMD EPYC).", "r²SCAN+rVV10 single point, 2 runs (16 atoms, 24 k-points, spin-polarised): 18 to 27 s each on 16 vCPUs (Intel Xeon).", "r²SCAN+rVV10 single point (16 atoms, 18 k-points): 5 s on 4 vCPUs (AMD EPYC).", "r²SCAN+rVV10 relaxation, 4 runs (16 atoms): from 8 s (18 k-points, 5 steps) to 15 s (24 k-points, 8 steps) on 16 vCPUs (Intel Xeon), summing to 44 s.", "r²SCAN+rVV10 single point with band energies, 3 runs (16 atoms, 24 k-points): from 4 s (bands at 25 k-points) to 29 s (bands at 77 k-points) on 16 vCPUs, summing to 42 s.", "r²SCAN+rVV10+SOC single point with band energies (16 atoms, 18 k-points, bands at 16 k-points): 30 s on 16 vCPUs (Intel Xeon).", "Together these used 44 vCPU-minutes."]}}